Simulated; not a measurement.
{"formula": "Y2Ni3AgGe4", "space_group": "P-4m2", "property": "relaxed structure and formation energy", "method": {"name": "r²SCAN", "program": "dft", "known_error": "On alloys and other crystals with few anions or none in our tests, it missed measured formation enthalpies by 0.05 eV per atom and volumes by 1.5% on average. Its competing phases and elements may have used any of our builds. Put on one zero, their energies agreed within 0.13 meV per atom in nine of ten, but about one magnetic run in fifty ended in another state."}, "notes": ["The hull is built from a list of measured and predicted phases of these elements, in the same method. Most of those were relaxed by a learned potential and then loosely by DFT, which in a few left the potential's cell as it was.", "In our tests the cohesive energies of 22 transition metals missed by 0.4 eV per atom on average, and a compound carries its elements' errors in proportion.", "The states at the Fermi level are averaged over about 0.1 eV.", "A label such as Ni1 counts that element's sites, in the structure's order.", "The formation energy is relative to hcp Y (ferromagnetic in r²SCAN, unlike the real metal; the moments lower that metal by about 40 meV per Y atom), ferromagnetic fcc Ni, fcc Ag and diamond Ge.", "Our list of phases has no other structure of this formula, so none was compared."], "structure": {"cell": {"a": 4.11, "c": 9.842}, "sites": [["Y", "2g", 0, 0.5, 0.2582], ["Ni", "1a", 0, 0, 0], ["Ni", "2g", 0, 0.5, 0.6169], ["Ag", "1b", 0.5, 0.5, 0], ["Ge", "1c", 0.5, 0.5, 0.5], ["Ge", "1d", 0, 0, 0.5], ["Ge", "2g", 0, 0.5, 0.8514]], "relaxed_in": "r²SCAN", "before_relaxation": {"source": "a guess, made by putting other elements into a known structure and scaling its cell", "space_group": "P-4m2", "cell": {"a": 4.205, "c": 9.725}, "sites": [["Y", "2g", 0, 0.5, 0.2501], ["Ni", "1a", 0, 0, 0], ["Ni", "2g", 0, 0.5, 0.62], ["Ag", "1b", 0.5, 0.5, 0], ["Ge", "1c", 0.5, 0.5, 0.5], ["Ge", "1d", 0, 0, 0.5], ["Ge", "2g", 0, 0.5, 0.8702]]}}, "values": {"formation_energy_eV_per_atom": -0.61, "energy_above_hull_meV_per_atom": 46, "cohesive_energy_eV_per_atom": 4.67, "band_gap_eV": 0.0, "states_at_fermi_level_per_eV_per_atom": 0.41, "unenhanced_sommerfeld_coefficient_mJ_per_K2_per_mol_of_atoms": 0.98, "density_g_per_cm3": 7.51, "volume_Å3_per_atom": 16.62, "magnetic_order": "none", "dimensions_of_bonding": 3, "is_polar": false, "nearest_neighbours_Å": {"Ni–Ge": 2.31, "Ag–Ge": 2.52, "Y–Ge": 3.1}, "neighbours": {"Y": "8 Ge (4 at 3.10 and 4 at 3.14 Å), 6 Ni (4 at 3.16 and 2 at 3.27 Å) and 2 Ag at 3.27 Å", "Ni1": "4 Ge at 2.52 Å, 4 Ag at 2.91 Å and 4 Y at 3.27 Å", "Ni2": "5 Ge (1 at 2.31 and 4 at 2.35 Å) and 4 Y at 3.16 Å", "Ag": "4 Ge at 2.52 Å, 4 Ni at 2.91 Å and 4 Y at 3.27 Å", "Ge1 and Ge2": "4 Ni at 2.35 Å, 4 Ge at 2.91 Å and 4 Y at 3.14 Å", "Ge3": "3 Ni (1 at 2.31 and 2 at 2.52 Å), 2 Ag at 2.52 Å and 4 Y at 3.10 Å"}, "shortest_distances_of_other_pairs_Å": {"Ni–Ni": 3.71}, "lowest_mixture_of_other_formulas": [{"formula": "YNi2Ge2", "space_group": "I4/mmm", "share_of_atoms": 0.5, "formation_energy_eV_per_atom": -0.717, "structure_is_from": "the Materials Project"}, {"formula": "YNiGe2", "space_group": "Cmcm", "share_of_atoms": 0.4, "formation_energy_eV_per_atom": -0.745, "structure_is_from": "the Materials Project"}, {"formula": "Ag", "share_of_atoms": 0.1}], "energy_above_that_mixture_meV_per_atom": 46}, "notes_on_the_results": {"notes": ["DFT reaches this structure both by itself and after a learned potential has taken the relaxation's first steps. No distortion of lower symmetry was looked for, except any that an order of spins or orbitals brings, so the crystal may be unstable against one.", "No lower state came from starting with parallel or opposed spins."]}, "run_times": {"relaxation_and_ground_state": ["The learned potential PET-OMat, first guess at the structure, which DFT may not use (10 atoms): 8 s on 4 vCPUs (AMD EPYC).", "r²SCAN single point, 11 runs: from 8 s (10 atoms, 64 k-points, spin-polarised) to 62 s (20 atoms, 98 k-points, spin-polarised, light settings) on 4 vCPUs, summing to 4.4 min.", "r²SCAN single point (20 atoms, 128 k-points, spin-polarised, light settings): 19 s on 16 vCPUs (AMD EPYC).", "r²SCAN relaxation (10 atoms, 256 k-points, 5 steps): 15 s on 16 vCPUs (Intel Xeon).", "r²SCAN relaxation (10 atoms, 100 k-points, 5 steps): 8 s on 4 vCPUs (AMD EPYC).", "r²SCAN single point with band energies (10 atoms, 256 k-points, bands at 148 k-points): 23 s on 16 vCPUs (Intel Xeon).", "Together these used 34 vCPU-minutes."]}}